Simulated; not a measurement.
{"formula": "AgCuGa2Se4", "space_group": "I-4", "property": "point defect", "of": {"defect": "interstitial H"}, "method": {"name": "r²SCAN supercell at one k-point, searched from several starting structures in PBEsol, corrected for its size, and set against HSE06's band edges", "program": "VASP 6.6.1, with our DFT code for the band edges and the permittivity, and pydefect 0.10.1 for the correction", "known_error": "Hydrogen's levels were 0.07 eV from measured ones on average in eight semiconductors; formation energies were 0.5 eV off for Schottky and Frenkel pairs, nearly all in halides, and a like calculation of neutral oxygen vacancies was 0.8 eV off."}, "notes": ["Charges from +1 to −1 were calculated, in a supercell of 48 atoms whose images lie 10.7 Å apart. There, at one mean-value k-point, away from Γ, VASP relaxed eleven defect structures with PBEsol, and then, with r²SCAN, the best at each charge that the defect held. A relaxation stops, often at its first step in the second functional, once it is predicted to gain under 4 meV more in the first or 8 meV in the second, and that gain is counted. One that runs out of steps may have up to 50 meV left. The size correction (after Kumagai and Oba) uses a static permittivity of 11.4 to 11.9 by axis.", "H₂ is taken as no richer than at 1000 K and 1 bar, and all else is at 0 K.", "Only its likeliest places were calculated, so a lower one may have been missed. Only the nearest neighbours are listed, so longer bonds may be left out.", "The remaining notes are on the crystal's structure and ground state.", "r²SCAN puts Cu's and Ag's filled d levels too high, so such a compound's gap is typically 0.6 to 1.1 eV too narrow, and can close."], "values": {"host_band_gap_eV": 1.31, "stable_charges": [1, -1], "transition_levels": [{"charges": "+1/-1", "above_valence_band_eV": 1.12, "below_conduction_band_eV": 0.18}], "formation_energy_with_fermi_level_at_valence_band_top_eV": {"+1": 0.94, "-1": 3.19}, "formation_energy_with_fermi_level_in_mid_gap_eV": 1.6, "growth_for_these_energies": {"favours_the_defect": "most", "chemical_potentials_from_elements_at_0_K_eV": {"H": -0.71}, "in_equilibrium_with": ["H₂ gas at 1000 K and 1 bar"]}}, "structure": {"cell": {"a": 5.785, "c": 11.144}, "sites": [["Ag", "2a", 0, 0, 0], ["Cu", "2c", 0, 0.5, 0.25], ["Ga", "2b", 0, 0, 0.5], ["Ga", "2d", 0, 0.5, 0.75], ["Se", "8g", 0.2352, 0.2361, 0.3682]], "relaxed_in": "r²SCAN", "starting_structure": "a calculated one from the Materials Project"}, "ground_state": {"method": "r²SCAN", "program": "our DFT code", "energy_above_hull_meV_per_atom": 11, "magnetic_order": "none"}, "notes_on_the_results": {"notes": ["Aligned by the mean electrostatic potential, HSE06's valence-band top lies 0.52 eV below r²SCAN's, and its conduction-band bottom 0.22 eV above r²SCAN's, whose gap is 0.56 eV with the supercell's settings. Unless it is said below, a deep level stays put while those edges move, so its depth changes by that edge's shift.", "The level (+1/−1) takes more than one electron at once (negative U), and there the charge 0 lies 0.17 eV higher by a hydrogen-like estimate.", "At a charge of +1, it has 1 Se at 1.56 Å and 1 Cu at 1.86 Å. At a charge of −1, it has 2 Ga at 1.69 to 1.89 Å."]}, "run_times": {"this_property": ["Our DFT code, r²SCAN single point (8 atoms, 4×4×4 k-mesh): 13 s on 4 vCPUs (Intel Xeon).", "Our DFT code, HSE06 single point with band energies (8 atoms, 75 k-points, bands at 1 k-point): 63 s on 16 vCPUs (Intel Xeon).", "Our DFT code, r²SCAN single point with band energies (8 atoms, 5×5×5 k-mesh, bands at 4 k-points): 13 s on 4 vCPUs (Intel Xeon).", "Our DFT code, r²SCAN DFPT Γ-point phonons, permittivity and Born charges with their ground state (8 atoms, 200 k-points, further k-points of its own for the field's response): 2.5 min on 16 vCPUs (AMD EPYC).", "pydefect, finite-size charge corrections, 12 runs: 1 to 2 s each on 4 vCPUs (AMD EPYC), summing to 22 s.", "Its runs, timed or not, include those on the perfect crystal, and any on an element, but not those behind its hull of competing phases."]}}